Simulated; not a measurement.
{"formula": "Ba6Rh2Ag", "space_group": "C2/m", "property": "Bader charges", "method": {"name": "r²SCAN, with Bader's analysis of the density", "program": "our DFT code", "known_error": "In our tests on over 100 crystals, our DFT code's and VASP's mean charges of an element differed by 0.01 e in the median, and by about 0.3 e at most, in perchlorates, where our DFT code's match a calculation with all the electrons."}, "notes": ["Sites are numbered by element in the order of the structure's list, and are given only where an element's atoms differ by 0.05 e or more.", "A Bader charge is not an oxidation state: in a salt it's usually smaller, and in an alloy it also counts how the atoms share the space.", "Our own script averages the atoms' charges, and gives any maximum of the density on a bond between two like atoms of a non-metal or metalloid to those atoms.", "Electrons between the atoms, as in an electride, count as an atom's unless the density has a maximum there."], "caution": "The crystal's structure or ground state is in some doubt; see the notes after the results.", "values": {"mean_charges_e": {"Ba": 0.88, "Rh": -1.84, "Ag": -1.58}, "charges_of_unlike_sites_e": {"Ba1": 0.91, "Ba2": 0.97, "Ba3": 0.76}, "mean_basin_volumes_Å3": {"Ba": 43.2, "Rh": 45.1, "Ag": 60.6}}, "structure": {"cell": {"a": 15.041, "b": 6.009, "c": 10.389, "beta": 119.12}, "sites": [["Ba", "4i", 0.0226, 0, 0.703], ["Ba", "4i", 0.2975, 0, 0.413], ["Ba", "4i", 0.3432, 0, 0.9008], ["Rh", "4i", 0.1827, 0, 0.6147], ["Ag", "2a", 0, 0, 0]], "relaxed_in": "r²SCAN", "starting_structure": "a calculated one from the Alexandria database"}, "ground_state": {"method": "r²SCAN", "program": "our DFT code", "energy_above_hull_meV_per_atom": 51, "magnetic_order": "none"}, "notes_on_the_results": {"notes": ["The remaining notes are on the crystal's structure and ground state.", "Another structure of this formula, one from Alexandria in space group P-31m, lies 29 meV per atom below the crystal."]}, "run_times": {"this_property": ["Our DFT code, r²SCAN single point with Bader charges (9 atoms, 240 k-points): 22 s on 16 vCPUs (AMD EPYC)."]}}